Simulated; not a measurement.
{"material": "amorphous SiO₂/largely crystalline HfO₂ with an oxide layer of 75% Pm and 25% W", "family": "dipole layers between amorphous silica and largely crystalline hafnia", "design": {"dopant": "W", "codopant": "Pm", "share": 75}, "added_cations_1e14_per_cm2": {"Pm": 5.44, "W": 1.81}, "method": "Learned potentials made this structure. NEP89 quenched the two films, and PET-MAD relaxed them, and then, with every mass set to 25 u, melted the middle of the stack at 5000 K, held it at 3200 K for 4.5 ps, cooled it to 1400 K in 9 ps and then to 100 K, and relaxed it. r²SCAN in our DFT code at 500 eV (PAW, Γ point, dipole correction) then relaxed it for up to 12 steps, towards 0.12 eV/Å. Atoms tagged 0 stayed where the potentials put them, and those tagged 2 moved as one body. The undoped stacks' and crystalline oxides' values were calculated beforehand in our DFT code, with the same PAW files. A threshold shift is the vacuum step of a blank, which is the same stack with a layer of HfO₂, less this stack's. The learned potential is poor for open 4f shells, so it melted La in place of Pm, and only the DFT relaxation tells the two apart. There Pm is trivalent, with its 4f electrons held in the core, so their levels are left out of the gap.", "check_against_measurements": "This method missed its check: for six elements, differences between mean shifts were 0.32 V off, where 0.25 was allowed and predicting no change gives 0.44. That supports a large change's direction, and not its size. The other quantities are unchecked. No measured shift was compared for Pm. No measured shift was compared for W.", "limits": "There is no silicon channel, gate metal or fixed charge, and the layer was put at the interface by hand. The potentials have no explicit long-range electrostatics. PET-MAD's energies favour large dipoles more than r²SCAN's do, so it probably exaggerates differences between layers. The slab's free faces can set its gap. The melt's height is fixed by an assumed volume for each oxide, which the added thickness mostly repeats.", "note": "This is one small glass. Its step scatters from glass to glass by 0.6 to 1.2 V, depending on the layer, so only the mean of many is a prediction. A state's shares are as our DFT code divides it among the atoms, and another division would give other shares.", "caution": "Some of these results are doubtful; see the notes after them.", "zero_of_the_shifts": "The blank only adds HfO₂ to HfO₂, which should shift nothing, yet its vacuum step lies 0.26 ± 0.05 V from that of the stack with no layer, for an unknown cause. So the zero of these shifts is unsure by about that much, and those from the blank were mostly more negative than the measured ones.", "threshold_shift_of_all_cells_V": {"mean": -0.418, "standard_error": 0.075, "cells": 128, "mean_from_the_stack_with_no_layer": -0.153}, "r2SCAN": {"vacuum_step_hafnia_less_silica_eV": -0.792, "slab_gap_eV": 3.572, "highest_filled_state_shares": {"O": 0.95, "Si": 0.0, "Hf": 0.05, "Pm": 0.0, "W": 0.0}, "lowest_empty_state_shares": {"O": 0.39, "Si": 0.0, "Hf": 0.06, "Pm": 0.02, "W": 0.52}, "threshold_shift_V": -0.577, "largest_force_left_eV_per_angstrom": 0.395, "dopants": {"Pm": {"effective_coordination_number": 6.02, "oxygen_bond_angstrom": 2.427, "share_of_its_oxygens_on_Si": 0.48, "share_of_its_oxygens_on_Hf": 0.48}, "W": {"effective_coordination_number": 5.34, "oxygen_bond_angstrom": 1.902, "share_of_its_oxygens_on_Si": 0.17, "share_of_its_oxygens_on_Hf": 0.58}}, "Si_O_Si_bridges": 40, "oxygens_on_one_Si": 16, "O_O_bonds": 0}, "structure_from_the_learned_potentials": {"cell_angstrom": [10.5, 10.5, 30.0], "elements": "O O Si O O O O Si Si O O Si O O O Si O O Si Si Si O O Si O O O Si O O Si Si O O O O O Si Si O O O Si Si O O Si O O Si O O O O O O O O O Si O Si Si O O O O Si Si O O Si Hf O O O Hf Hf O O O Hf O Hf O Hf Hf O O Hf Hf O O O O Hf O O O O Hf Hf O Hf Hf O O O O O O O O O Hf Hf Hf Hf O O O O O Hf O O Hf O O O O Hf O O O Hf Hf O O O Hf O O O O O Pm O O O Pm O O O O Pm O O Pm O O W Pm Pm W O O", "tags": "10001011101011000110110111110011001110110101000100010101111001010000100011221212111121222222212221121212211211221112122212211111111212221122122111111111111111111111111", "positions_angstrom": [[1.782, 2.631, 12.505], [0.514, 7.755, 8.268], [7.578, 5.099, 6.307], [5.448, 2.96, 7.661], [2.355, 1.962, 15.261], [6.96, 9.418, 6.09], [1.779, 5.541, 16.557], [8.251, 2.778, 11.362], [2.671, 0.522, 9.776], [1.35, 4.02, 5.723], [2.091, 10.295, 13.574], [0.034, 3.964, 6.707], [1.369, 1.433, 10.144], [4.101, 8.688, 13.07], [3.249, 5.728, 5.953], [6.077, 6.374, 8.561], [7.47, 6.648, 5.733], [9.799, 6.174, 9.976], [0.761, 2.467, 11.268], [3.808, 7.034, 6.717], [4.932, 5.255, 10.726], [8.532, 0.187, 13.343], [5.039, 7.69, 5.888], [2.496, 0.331, 15.078], [10.155, 5.624, 12.69], [7.687, 10.261, 10.807], [9.705, 2.067, 11.65], [4.208, 5.428, 13.466], [6.71, 7.757, 7.994], [0.316, 5.029, 7.898], [7.873, 0.722, 9.504], [2.883, 9.421, 12.415], [4.504, 6.445, 8.091], [2.979, 3.756, 7.794], [1.416, 10.453, 16.262], [3.29, 0.037, 11.227], [0.489, 3.966, 10.662], [4.164, 3.02, 8.618], [9.919, 5.094, 11.184], [4.059, 0.05, 15.368], [4.05, 3.232, 5.47], [8.423, 4.398, 11.322], [5.555, 2.891, 6.055], [2.598, 6.842, 17.091], [9.461, 0.794, 8.901], [3.743, 1.508, 9.026], [9.966, 0.881, 7.371], [7.639, 2.265, 9.953], [0.534, 10.145, 7.059], [2.902, 4.169, 6.203], [2.411, 9.718, 8.798], [6.265, 5.916, 10.098], [6.595, 4.036, 5.543], [5.376, 6.381, 14.004], [0.008, 2.388, 7.095], [7.353, 8.332, 12.704], [1.989, 8.277, 11.625], [4.069, 6.611, 10.811], [1.804, 6.203, 9.985], [0.559, 6.25, 8.909], [9.084, 4.483, 6.141], [7.398, 9.913, 12.396], [1.488, 8.949, 7.713], [4.436, 3.929, 9.933], [8.576, 0.774, 6.561], [6.12, 1.372, 5.88], [6.996, 5.216, 7.842], [7.029, 0.372, 6.816], [2.547, 6.783, 11.325], [2.605, 8.134, 6.827], [6.599, 0.377, 8.44], [6.583, 7.89, 6.369], [1.525, 1.736, 17.346], [2.785, 8.915, 20.883], [6.518, 5.387, 24.522], [1.598, 0.139, 22.716], [7.076, 8.98, 18.891], [2.71, 8.886, 22.998], [1.566, 8.045, 17.258], [9.375, 3.638, 22.517], [7.91, 5.373, 20.92], [0.158, 4.794, 17.681], [1.764, 0.16, 18.904], [8.569, 1.812, 19.052], [4.075, 1.889, 24.486], [0.274, 9.389, 17.895], [0.123, 0.136, 24.103], [4.128, 0.14, 22.522], [9.324, 1.889, 24.477], [2.712, 1.889, 23.007], [7.959, 5.386, 22.994], [9.322, 5.392, 24.473], [6.519, 8.882, 24.522], [10.199, 1.681, 20.464], [1.266, 1.887, 24.53], [5.374, 0.133, 24.107], [4.126, 3.636, 22.523], [2.882, 5.346, 20.895], [10.5, 8.96, 19.875], [6.845, 3.634, 22.715], [3.793, 7.18, 20.449], [5.373, 7.134, 24.1], [8.836, 8.763, 17.626], [5.373, 3.635, 24.108], [7.961, 1.886, 23.0], [2.352, 1.705, 20.947], [6.939, 0.458, 18.783], [1.596, 3.637, 22.716], [1.6, 3.736, 18.944], [8.255, 7.672, 15.255], [9.373, 7.136, 22.511], [6.846, 0.135, 22.712], [7.325, 0.844, 15.872], [7.141, 2.454, 12.47], [6.631, 3.863, 20.32], [0.121, 3.637, 24.105], [3.612, 4.167, 19.237], [2.709, 5.389, 23.0], [1.265, 5.389, 24.524], [9.377, 0.141, 22.515], [4.886, 2.852, 20.053], [4.124, 7.134, 22.516], [6.518, 1.883, 24.526], [5.441, 6.431, 17.844], [7.15, 3.22, 18.494], [9.588, 3.677, 19.051], [0.831, 0.109, 20.704], [10.027, 0.881, 17.902], [0.12, 5.577, 20.659], [7.952, 8.62, 20.708], [3.438, 2.055, 18.015], [0.12, 7.136, 24.097], [7.489, 6.819, 18.779], [1.592, 7.137, 22.705], [4.076, 8.885, 24.472], [7.959, 8.886, 22.992], [0.411, 3.679, 20.668], [6.916, 5.703, 16.604], [6.843, 7.136, 22.705], [1.267, 8.884, 24.522], [9.121, 6.908, 20.273], [9.325, 8.887, 24.468], [4.074, 5.389, 24.478], [9.831, 6.576, 18.302], [6.425, 8.163, 17.064], [5.053, 4.625, 12.221], [1.248, 4.015, 14.399], [6.014, 2.605, 14.631], [0.439, 3.202, 16.508], [4.027, 7.18, 16.404], [5.542, 2.41, 16.902], [5.153, 8.317, 19.403], [3.168, 6.434, 18.609], [9.426, 5.538, 16.137], [8.951, 2.738, 14.54], [4.525, 2.156, 13.019], [4.646, 4.509, 17.543], [7.682, 2.19, 20.864], [7.851, 6.24, 13.516], [3.661, 4.176, 14.312], [5.263, 5.547, 19.83], [7.671, 1.592, 14.29], [4.086, 0.557, 19.955], [5.5, 8.739, 14.838], [8.333, 6.88, 16.91], [6.099, 0.164, 13.108], [2.735, 5.96, 12.775]]}, "structure_after_r2SCAN": {"cell_angstrom": [10.5, 10.5, 30.0], "elements": "O O Si O O O O Si Si O O Si O O O Si O O Si Si Si O O Si O O O Si O O Si Si O O O O O Si Si O O O Si Si O O Si O O Si O O O O O O O O O Si O Si Si O O O O Si Si O O Si Hf O O O Hf Hf O O O Hf O Hf O Hf Hf O O Hf Hf O O O O Hf O O O O Hf Hf O Hf Hf O O O O O O O O O Hf Hf Hf Hf O O O O O Hf O O Hf O O O O Hf O O O Hf Hf O O O Hf O O O O O Pm O O O Pm O O O O Pm O O Pm O O W Pm Pm W O O", "tags": "10001011101011000110110111110011001110110101000100010101111001010000100011221212111121222222212221121212211211221112122212211111111212221122122111111111111111111111111", "positions_angstrom": [[1.765, 2.67, 12.298], [0.514, 7.755, 8.268], [7.578, 5.099, 6.307], [5.448, 2.96, 7.661], [2.65, 1.909, 14.88], [6.96, 9.418, 6.09], [1.21, 5.484, 16.071], [8.136, 2.769, 11.347], [2.647, 0.539, 9.731], [1.35, 4.02, 5.723], [2.17, 10.223, 13.435], [0.034, 3.964, 6.707], [1.299, 1.395, 10.048], [4.128, 8.575, 12.76], [3.249, 5.728, 5.953], [6.077, 6.374, 8.561], [7.47, 6.648, 5.733], [9.784, 6.183, 9.967], [0.66, 2.44, 11.138], [3.808, 7.034, 6.717], [4.918, 5.245, 10.697], [8.467, 0.315, 13.461], [5.039, 7.69, 5.888], [2.508, 0.271, 14.946], [10.188, 5.496, 12.636], [7.704, 10.377, 10.863], [9.629, 2.08, 11.632], [4.163, 5.487, 13.399], [6.71, 7.757, 7.994], [0.316, 5.029, 7.898], [7.873, 0.754, 9.506], [2.91, 9.401, 12.248], [4.504, 6.445, 8.091], [2.979, 3.756, 7.794], [1.173, 10.536, 15.867], [3.303, 0.112, 11.167], [0.365, 3.912, 10.49], [4.164, 3.02, 8.618], [9.861, 5.039, 11.117], [3.938, -0.237, 15.511], [4.05, 3.232, 5.47], [8.347, 4.401, 11.332], [5.555, 2.891, 6.055], [2.05, 6.779, 16.596], [9.461, 0.794, 8.901], [3.743, 1.508, 9.026], [9.966, 0.881, 7.371], [7.661, 2.328, 9.854], [0.534, 10.145, 7.059], [2.902, 4.169, 6.203], [2.411, 9.718, 8.798], [6.264, 5.898, 10.092], [6.595, 4.036, 5.543], [5.399, 6.384, 13.857], [0.008, 2.388, 7.095], [7.482, 8.342, 12.58], [1.959, 8.318, 11.442], [4.062, 6.602, 10.736], [1.803, 6.149, 9.955], [0.559, 6.25, 8.909], [9.084, 4.483, 6.141], [7.442, 9.941, 12.45], [1.488, 8.949, 7.713], [4.432, 3.908, 9.926], [8.576, 0.774, 6.561], [6.12, 1.372, 5.88], [6.996, 5.216, 7.842], [7.029, 0.372, 6.816], [2.548, 6.819, 11.246], [2.605, 8.134, 6.827], [6.599, 0.377, 8.44], [6.583, 7.89, 6.369], [1.001, 1.633, 17.074], [2.16, 8.767, 20.428], [5.932, 5.22, 24.04], [1.013, -0.028, 22.234], [6.41, 8.858, 18.589], [2.124, 8.719, 22.516], [1.02, 8.001, 16.646], [8.79, 3.47, 22.036], [7.326, 5.194, 20.457], [-0.45, 4.608, 17.048], [1.21, -0.047, 18.509], [7.922, 1.683, 18.39], [3.49, 1.722, 24.004], [-0.267, 9.272, 17.472], [-0.462, -0.032, 23.621], [3.543, -0.027, 22.04], [8.738, 1.722, 23.996], [2.127, 1.722, 22.525], [7.374, 5.219, 22.512], [8.737, 5.224, 23.992], [5.934, 8.715, 24.041], [9.575, 1.514, 19.88], [0.681, 1.72, 24.048], [4.789, -0.034, 23.625], [3.54, 3.469, 22.041], [2.274, 5.17, 20.407], [9.954, 8.78, 19.421], [6.259, 3.467, 22.233], [3.161, 7.043, 19.976], [4.787, 6.967, 23.619], [8.238, 8.69, 17.376], [4.788, 3.468, 23.626], [7.376, 1.719, 22.518], [1.703, 1.59, 20.473], [6.052, 0.31, 18.337], [1.01, 3.47, 22.235], [1.018, 3.574, 18.426], [7.721, 7.722, 15.063], [8.788, 6.968, 22.029], [6.26, -0.032, 22.231], [7.315, 1.319, 16.048], [6.932, 2.369, 12.318], [6.057, 3.654, 19.901], [-0.465, 3.47, 23.624], [3.045, 3.892, 18.887], [2.124, 5.221, 22.518], [0.68, 5.222, 24.042], [8.792, -0.027, 22.034], [4.333, 2.607, 19.705], [3.538, 6.967, 22.034], [5.933, 1.716, 24.045], [4.831, 6.117, 17.365], [6.5, 3.103, 18.046], [9.021, 3.474, 18.384], [0.205, -0.028, 20.276], [9.58, 0.741, 17.402], [-0.52, 5.346, 20.17], [7.397, 8.527, 20.322], [2.892, 1.821, 17.774], [-0.465, 6.969, 23.616], [6.941, 6.724, 18.485], [1.007, 6.97, 22.224], [3.49, 8.718, 23.991], [7.374, 8.718, 22.51], [-0.182, 3.467, 20.15], [6.469, 5.489, 16.348], [6.258, 6.969, 22.223], [0.682, 8.716, 24.041], [8.567, 6.76, 19.85], [8.739, 8.72, 23.986], [3.488, 5.222, 23.996], [9.288, 6.409, 17.842], [5.867, 7.917, 16.769], [4.939, 4.597, 12.181], [1.244, 4.08, 14.117], [5.643, 2.415, 14.493], [0.175, 3.066, 15.89], [3.508, 6.934, 15.894], [4.916, 2.084, 16.623], [4.529, 8.31, 19.144], [2.57, 6.408, 18.123], [8.859, 5.526, 15.608], [8.479, 3.06, 14.235], [4.152, 2.283, 12.887], [4.004, 4.237, 17.137], [7.155, 2.006, 20.307], [7.893, 6.215, 13.413], [3.543, 4.24, 14.198], [4.647, 5.363, 19.334], [7.408, 1.699, 14.268], [3.476, 0.299, 19.522], [5.396, 8.665, 14.563], [7.747, 6.8, 16.646], [6.102, 0.071, 13.226], [2.69, 6.029, 12.708]]}, "notes_on_the_results": {"known_limit": "Where our DFT code holds a lanthanide's 4f shell in the core, it uses pslibrary's PAW files with an added f projector. That projector was set by agreement with VASP, so a repeat in VASP isn't wholly independent. "}, "run_times": ["melt and quench of 2 cells with the learned potential PET-MAD, 64 runs (167 atoms): 3,200 to 5,192 s each on 4 vCPUs (AMD EPYC, Intel Xeon).", "r²SCAN relaxation in our DFT code, 128 runs (167 atoms): 168 to 844 s each on 16 vCPUs (AMD EPYC, Intel Xeon).", "HSE06 single point in our DFT code, 4 runs (167 atoms): 476 to 1,114 s each on 16 vCPUs (AMD EPYC, Intel Xeon)."]}